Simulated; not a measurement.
{"formula": "BaRuO3", "space_group": "Pm-3m", "property": "Mössbauer parameters", "of": {"nucleus": "99Ru"}, "method": {"name": "r²SCAN", "program": "dft", "known_error": "In our tests its isomer shifts missed 11 measured ones by 0.06 mm/s on average, of a range of 1.9."}, "notes": ["The parameters are for atoms at rest. Velocities are for the γ ray of 89.4 keV.", "The hyperfine field rests on the calculated magnetic order, leaves out its orbital and dipolar parts, which can be as large, and isn't given as a value. In our tests on two oxides, with parallel spins, it was 0.9 and 2.9 times the measured one.", "The isomer shift is against Ru metal, from the density at the nucleus by a straight line that is fitted to the measured shifts of 11 sites. Four of those are complex ions, which we calculated in salts of our own choice.", "The remaining notes are on the crystal's structure and ground state.", "Without a U, r²SCAN can turn an insulating oxide or halide with moments into a metal.", "r²SCAN can give a metal moments that are too large, or that the real one lacks, and can choose the wrong order."], "caution": "The crystal's structure or ground state is in some doubt; see the notes after the results.", "structure": {"cell": {"a": 4.014}, "sites": [["Ba", "1a", 0, 0, 0], ["Ru", "1b", 0.5, 0.5, 0.5], ["O", "3c", 0, 0.5, 0.5]], "relaxed_in": "r²SCAN", "starting_structure": "a calculated one from the Materials Project"}, "values": {"sites": {"Ru": {"isomer_shift_mm_per_s": -0.4, "quadrupole_coupling_mm_per_s": 0, "contact_hyperfine_field_T": null}}}, "ground_state": {"method": "r²SCAN", "program": "dft", "energy_above_hull_meV_per_atom": 31, "magnetic_order": "ferromagnetic"}, "notes_on_the_results": {"notes": ["At Ru the calculation gives a contact hyperfine field of −42.0 T, counted as positive along the crystal's net spin moment.", "By Löwdin's projections, Ru's d orbitals hold 6.25 electrons. These counts move charge from anions to cations, so they compare only between sites with like neighbours, and to about 0.03 electron.", "The remaining notes are on the crystal's structure and ground state.", "The crystal lies 31 meV per atom above another structure of this formula, one from the Materials Project in space group P6_3/mmc.", "The ground state leaves out spin–orbit coupling, which is strong on Ru, and can change or remove the moments, and with them the order and any gap."]}, "run_times": {"this_property": ["r²SCAN single point with electric field gradients, 2 runs (5 atoms, spin-polarised): 21 s (2,916 k-points) and 40 s (6,912 k-points) on 4 vCPUs (AMD EPYC).", "r²SCAN single point (5 atoms, 12×12×12 k-mesh, spin-polarised): 19 s on 4 vCPUs (AMD EPYC).", "Together these used 5.3 vCPU-minutes."]}}